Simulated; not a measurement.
{"property": "capture of carriers at a defect's level", "host": "α-quartz SiO₂", "formula": "SiO2", "space_group": "P3_221", "defect": "Os on a site of Si", "symbol": "Os_Si", "level": "(0/-1)", "method": "Every value is calculated by DFT, and not measured, in our plane-wave PAW DFT code. Each is under its method's name: the screened hybrid HSE06; DD-r²SCAN, which is r²SCAN with a share of 1/ε∞ = 0.417 of unscreened exact exchange; the middle-range hybrid HISS; or plain r²SCAN, whose gap is too narrow. The cell has 144 sites, on r²SCAN's lattice, with one mean-value k-point and smooth cutoffs centred on 510 eV (HSE06 and HISS) and 540 eV (DD-r²SCAN and r²SCAN). Each charge's start came from a search of many sites, shapes and spins in r²SCAN and HSE06. HSE06 relaxed those starts. To find two states that a downhill path joins, one charge's structure is then given the other charge and relaxed. Each method relaxed both states at those spins, and followed each along the line through the minima, with closed shells kept unpolarised. Lower electronic states were searched for at both minima's structures, and not at the other points. The points take a looser SCF tolerance than the default, which moved a test's energy by under 0.2 meV. Where the carrier leaves its orbital on the defect, the difference of the two curves is extended as a straight line. Levels have Kumagai and Oba's correction (Phys. Rev. B 89, 195205), and count from that method's own band edges. The ions beyond the cell are added, as a second vibration that a point charge displaces, to the relaxation energies, Huang–Rhys factors, light, barriers and cross-sections. Cross-sections follow Alkauskas, Yan and Van de Walle (Phys. Rev. B 90, 075202), on each method's anharmonic curves. All take HSE06's electron–phonon coupling with the bands within 26 meV of the edge, uncorrected for the cell's charge, and a point charge's Sommerfeld factor at HSE06's harmonic mean mass. That analysis is by our own code. There is no spin–orbit coupling, dispersion term, vibrational entropy or narrowing of the gap by vibrations.", "lab_check": {"result": "This kind missed most of the marks that were set before it was compared with measurements. Only its levels passed. The figures are HSE06's, mostly for Si, Ge and GaN, and no gate oxide or silicon nitride was checked.", "levels": "Passed in HSE06 and DD-r²SCAN, and missed in the other two. 55 of 57 were found, and missed by 0.13 eV on average (10% of the gap), and by up to 0.67. DD-r²SCAN's missed by 0.13, HISS's by 0.18 and r²SCAN's by 0.28. Differences within a host missed by 0.14 eV, which is 90% of their mean size, though those over 0.2 eV had the right sign in 93% of pairs. The only three in oxides (Ga₂O₃ and ZnO) were all about 0.4 eV too shallow (34 to 71% of their depth). HSE06's gaps of GaN and AlN are 8% too narrow, and the other hybrids' 5 to 16% too wide. Oxides' gaps may be further off.", "relaxation_energies": "Missed. 20 were too large by 0.17 eV on average (53% of the measured mean), as an offset and not a factor, and the other hybrids' were larger still. In GaN about 0.07 eV of that comes from how the measured ones are defined. Changes within a host were good to 28%, and those over 0.1 eV had the right sign in 96% of pairs. Ten phonon energies were 37% too low, largely as they leave out the ions beyond the cell.", "light": "Missed. All 16 energies were too low, by 0.45 eV on average (17%; DD-r²SCAN's missed by 12% and HISS's by 11%) and by up to 1.3 in ZnO, though changes over 0.2 eV within a host all had the right sign. Ten widths in GaN were within 11% on average, but their order was unreliable.", "cross_sections": "Missed badly. 30 of 44 got a value. The 16 that release under three times their relaxation energy were off by a median factor of 10, and by up to 10⁵. The other 14 were off by a median factor of about 6,000, and by up to 10¹⁰ or more, nearly all too low, as were all 7 at attractive centres.", "barriers": "Missed. The cross-sections' own had a value for only 11, which missed by 0.02 eV on average, or as much as their size. Of the 16 classical barriers on the curves, 8 were under 0.1 eV, and the rest were 0.12 to 2.3 eV. So a high barrier or a small cross-section here doesn't show that the real capture is slow."}, "known_error": "A random sample, of 69 levels of 25 defects, was repeated in HSE06 in a cell about twice as large, at one k-point. In gaps over 2 eV the levels moved by 0.3% of the gap on average, the relaxation energies by 1.5% of their mean and the barriers by 5% of theirs. In narrower gaps those were 1.3%, 7% and 27%, the last mostly in a few cases. Cross-sections typically moved under twofold, but at worst by over 10⁵ (in Ge). By the later, fuller set of those repeats, about one in nine distances between the minima, and one in seven Huang–Rhys factors, moved by 10% or more. Searching 26 crossings in all coordinates changed their barriers by about 20% of their mean, and lowered 5 by over 0.1 eV. In a small cell, VASP's HSE06 repeated 172 sums of the two relaxation energies to 0.3% of their mean in the wider gaps, and to 0.5% in the narrower. In one more it ended in another electronic state, and was 55% higher. A barrier that rests on an extended curve is rough. Searching 47 defects again, with three times the random moves, found a state that was over 0.1 eV lower at 5 of their 154 stable charges (3%), all in oxides.", "definitions": "Q is the mass-weighted distance along the straight line from the higher charge's minimum (x = 0) to the lower's (x = 1). A charge's relaxation energy is its energy at the other's structure above its own minimum. Its phonon energy is from the cell's curvature along Q about that minimum, and its Huang–Rhys factor counts the phonons in its relaxation. A barrier on the curves is the least classical energy at which the two states meet, with the carrier at its band's edge. Tunnelling or a crossing off the line can make a real activation energy far lower, and a repulsive centre's field adds to it. Marcus's is (released − λ)²/4λ, for the mean relaxation energy λ, where the two are within twofold. A capture is inverted if it releases more than the final charge's relaxation energy. Light's energies are vertical ones, between the level and that band's edge. They're given where they lie in the gap and both charges keep the carrier on the defect, and don't show that it glows. A width is at half height, for a Gaussian. It takes one vibration along the line for all those in the cell, and so is narrower than they would give wherever soft and stiff ones both take part. A cross-section is for direct capture by many phonons alone, into one final structure, and is the coefficient over √(3kT/m), with the density-of-states mass. It leaves out capture through excited or hydrogen-like states, other vibrations, Auger capture and light, so a real one can be far larger. The carrier is taken to be in its band, though many oxides trap holes by themselves. A host's atom between the sites, with an empty site beside it, has sometimes just swung aside by about 1 Å, with its bonds whole. A small v is a vacancy.", "notes_with_values_in_HSE06_unless_they_name_another_method": ["Some of these results are doubtful; see the notes after them."], "band_gap_eV": {"HSE06": 7.82, "DD-r²SCAN": 10.58, "HISS": 8.97, "r²SCAN": 6.61}, "level_above_valence_band_eV": {"HSE06": 4.6, "DD-r²SCAN": 5.99, "HISS": 5.15, "r²SCAN": 3.82}, "distance_between_the_minima_u½Å": {"HSE06": 2.95, "DD-r²SCAN": 3.13, "HISS": 3.08, "r²SCAN": 3.49}, "longest_move_of_an_atom_Å": {"HSE06": 0.27, "DD-r²SCAN": 0.3, "HISS": 0.28, "r²SCAN": 0.35}, "part_of_each_relaxation_energy_from_ions_beyond_the_cell_eV": 0.33, "states": [{"charge": 0, "net_spin_μB": 2, "relaxation_energy_eV": {"HSE06": 1.4, "DD-r²SCAN": 1.47, "HISS": 1.48, "r²SCAN": 1.31}, "phonon_energy_meV": {"HSE06": 31, "DD-r²SCAN": 31, "HISS": 31, "r²SCAN": 25}, "Huang_Rhys_factor": {"HSE06": 37.0, "DD-r²SCAN": 39.0, "HISS": 40.0, "r²SCAN": 42.0}}, {"charge": -1, "net_spin_μB": 3, "structure_in_HSE06": "One Os lies on a 4-fold site of Si, with 4 O at 1.94 to 1.95 Å.", "relaxation_energy_eV": {"HSE06": 1.41, "DD-r²SCAN": 1.53, "HISS": 1.49, "r²SCAN": 1.45}, "phonon_energy_meV": {"HSE06": 33, "DD-r²SCAN": 33, "HISS": 33, "r²SCAN": 30}, "Huang_Rhys_factor": {"HSE06": 35.0, "DD-r²SCAN": 39.0, "HISS": 38.0, "r²SCAN": 40.0}}], "electron_capture": {"reaction": "Os_Si(0) + e⁻ → Os_Si(-1)", "centre": "neutral", "energy_released_eV": {"HSE06": 3.22, "DD-r²SCAN": 4.59, "HISS": 3.82, "r²SCAN": 2.79}, "Marcus's_barrier_eV": {"HSE06": 0.59, "DD-r²SCAN": 1.6, "HISS": 0.91, "r²SCAN": 0.36}, "emitted_light_eV": {"HSE06": 1.81, "DD-r²SCAN": 3.06, "HISS": 2.33, "r²SCAN": 1.34}, "its_width_at_0_K_eV": {"HSE06": 0.64, "DD-r²SCAN": 0.65, "HISS": 0.65, "r²SCAN": 0.62}, "absorbed_light_that_frees_the_carrier_eV": {"HSE06": 4.62, "DD-r²SCAN": 6.06, "HISS": 5.3, "r²SCAN": 4.1}, "doubts_on_the_cross_section": "The coupling along the line is very weak, as it is where symmetry forbids it, so other vibrations, or a band just past the edge, may carry the capture.", "direct_multiphonon_cross_section_at_300_K_cm²": {"HSE06": 3.3e-23, "DD-r²SCAN": "under 1e-24", "HISS": "under 1e-24"}, "in_HSE06": {"coupling_eV_per_u½Å": 0.0024, "coupling_taken_at": "Os_Si(0)", "Sommerfeld_factor_at_300_K": 1.0, "coefficient_at_300_K_cm³_per_s": 5.5e-16, "cross_section_cm²": {"150 K": 6e-24, "450 K": 1.9e-22}, "its_activation_energy_near_300_K_eV": 0.09}}, "hole_capture": {"reaction": "Os_Si(-1) + h⁺ → Os_Si(0)", "centre": "attractive", "energy_released_eV": {"HSE06": 4.6, "DD-r²SCAN": 5.99, "HISS": 5.15, "r²SCAN": 3.82}, "barrier_rests_on_an_extended_curve_in": "HSE06, DD-r²SCAN, HISS and r²SCAN", "barrier_on_the_curves_eV": {"DD-r²SCAN": "over 2.5"}, "Marcus's_barrier_eV": {"HSE06": 1.82, "DD-r²SCAN": "over 2.5", "HISS": 2.26, "r²SCAN": 1.08}, "emitted_light_eV": {"HSE06": 3.2, "DD-r²SCAN": 4.52, "HISS": 3.67, "r²SCAN": 2.51}, "its_width_at_0_K_eV": {"DD-r²SCAN": 0.64, "HISS": 0.65, "r²SCAN": 0.59}, "absorbed_light_that_frees_the_carrier_eV": {"HSE06": 6.01, "DD-r²SCAN": 7.52, "HISS": 6.65, "r²SCAN": 5.27}, "doubts_on_the_cross_section": "In HSE06 the capture releases over three times its relaxation energy, where one vibration gives far too little, and other routes usually take over. An attractive centre often captures much faster through its hydrogen-like states.", "direct_multiphonon_cross_section_at_300_K_cm²": {"HSE06": "under 1e-24", "DD-r²SCAN": "under 1e-24", "HISS": "under 1e-24"}, "in_HSE06": {"coupling_eV_per_u½Å": 0.0071, "coupling_taken_at": "Os_Si(0)", "Sommerfeld_factor_at_300_K": 63.0}}, "agreement_between_methods": {"the_level_lies": {"in the gap's upper half": "HSE06, DD-r²SCAN, HISS and r²SCAN"}, "the_lower_barrier_on_the_curves_is": {"the electron's": "HSE06, DD-r²SCAN, HISS and r²SCAN"}, "the_electron's_capture_is": {"inverted": "HSE06, DD-r²SCAN, HISS and r²SCAN"}, "the_hole's_capture_is": {"inverted": "HSE06, DD-r²SCAN, HISS and r²SCAN"}, "range_of_λ_among_the_hybrids_as_percent_of_its_mean": 6}, "atoms_in_HSE06": {"orbital_that_takes_the_carrier": "By Löwdin's projections at x = 0.5 and one k-point, which can make like atoms differ, it has 63% on Os1 (mostly d), 16% on O1 (mostly p) and 14% on O2 (mostly p), and 0% on the half of the atoms that is furthest from the defect.", "bonds_and_near_distances_that_change_most_Å_from_0_to_-1": ["O2–Os1 1.845 → 1.945", "O1–Os1 1.837 → 1.935", "O3–Os1 1.900 → 1.945", "Si2–O1 1.642 → 1.597", "Si3–O2 1.635 → 1.601", "Si1–O3 1.623 → 1.599"], "columns": "atom | place at x = 0, in Å from the defect's middle | move to x = 1, in Å | moments at x = 0 and 1, in μB | Bader charges likewise", "nearest_atoms": ["Os1 | 0.00 0.00 0.00 | 0.07 -0.04 -0.04 | 1.40 2.27 | 1.98 1.62", "O1 | 1.41 0.65 0.98 | -0.10 0.15 0.21 | 0.08 0.16 | -1.28 -1.43", "O2 | -0.14 -1.31 -1.29 | -0.20 -0.07 -0.08 | 0.08 0.15 | -1.29 -1.43", "O3 | -0.92 -0.89 1.40 | 0.04 -0.11 -0.04 | 0.17 0.15 | -1.36 -1.43", "O4 | 0.09 1.43 -1.27 | 0.10 -0.04 -0.07 | 0.19 0.16 | -1.36 -1.43", "Si1 | -2.39 -0.42 1.89 | 0.08 -0.05 -0.05 | 0.01 0.02 | 3.34 3.33", "Si2 | 2.52 -0.18 1.87 | -0.08 0.09 0.03 | 0.01 0.02 | 3.34 3.33", "O5 | 2.76 0.78 3.13 | 0.07 -0.04 0.10 | 0.00 0.00 | -1.67 -1.68"]}, "curves_in_HSE06": {"columns": "x | Q in u½Å | the cell's energy in eV above its own minimum, of Os_Si(0) | of Os_Si(-1). Brackets mark a point that the curve leaves out, as one charge's electrons are changing their state there or before it, and a dash one that wasn't obtained.", "points": ["-1.80 | -5.33 | 2.556 | (5.959)", "-1.26 | -3.71 | 1.362 | 4.492", "-0.79 | -2.32 | 0.576 | 3.083", "-0.36 | -1.07 | 0.131 | 1.922", "0.00 | 0.00 | 0.000 | 1.082", "0.25 | 0.74 | 0.065 | 0.624", "0.50 | 1.48 | 0.265 | 0.283", "0.75 | 2.21 | 0.603 | 0.072", "1.00 | 2.95 | (1.064) | 0.000", "1.35 | 3.99 | (1.763) | 0.143", "1.72 | 5.07 | – | 0.599", "2.10 | 6.20 | – | 1.394", "2.51 | 7.40 | – | 2.588"]}, "host_crystal": {"primitive_cell_Å": ["4.9192 0.0000 0.0000", "-2.4596 4.2602 0.0000", "0.0000 0.0000 5.4160"], "supercell_matrix": [[-2, 1, 0], [-2, -3, 0], [2, 1, 2]], "nearest_image_Å": 13, "means_over_directions_in_r²SCAN": {"optical_permittivity": 2.4, "static_permittivity": 4.5, "mean_longitudinal_optical_phonon_meV": 124}, "masses_of_one_band_and_valley_in_HSE06": {"electron": {"density_of_states": 0.49, "harmonic_mean": 0.49}, "hole": {"density_of_states": 4.2, "harmonic_mean": 3.0}}}, "notes_on_the_results": {"notes_with_values_in_HSE06_unless_they_name_another_method": ["This Os_Si(0) lies 0.07 eV above the lowest that was found at that charge, which has a net spin of 0 μB against this one's 2. The level between the two charges' lowest states is at 4.67 eV from the valence band's edge.", "At the other charge's structure Os_Si(0) has a lower electronic state than the one whose values are given: by 0.09 eV in HSE06 (net spin 4 μB), 0.31 eV in DD-r²SCAN (net spin 4 μB) and 0.21 eV in HISS (net spin 4 μB).", "One carrier changes the net spin by only 1 μB, so no single capture joins the two charges' lowest states.", "In HSE06 the carrier changes its orbital on the defect between the minima. The curves keep to one orbital, so barriers beyond that change are less sure.", "In r²SCAN an atom ended over 0.25 Å from its start, so the values are for another structure than HSE06's.", "A level that involves a strongly relaxed state can depend on the cell. "]}, "run_times": ["HSE06 relaxation and search for lower electronic states in our DFT code, 2 runs (144 atoms): 18 to 46 s each on one H200.", "HSE06 relaxation and search for lower electronic states in our DFT code, 2 runs (144 atoms): 42 to 49 s each on one H100.", "HSE06 in our DFT code: both charges' relaxations, the points of both curves, and the searches for lower electronic states (144 atoms): 231 s on one H200.", "HSE06 relaxation of the perfect supercell, and band edges in the primitive cell, in our DFT code (144 atoms): 15 s on one H200.", "HSE06 electron–phonon couplings with the band edges in our DFT code (144 atoms): 141 s on one H100.", "DD-r²SCAN in our DFT code: both charges' relaxations, the points of both curves, and the searches for lower electronic states (144 atoms): 321 s on one H200.", "DD-r²SCAN relaxation of the perfect supercell, and band edges in the primitive cell, in our DFT code (144 atoms): 14 s on one H200.", "HISS in our DFT code: both charges' relaxations, the points of both curves, and the searches for lower electronic states (144 atoms): 287 s on one H200.", "HISS relaxation of the perfect supercell, and band edges in the primitive cell, in our DFT code (144 atoms): 24 s on one H200.", "r²SCAN in our DFT code: both charges' relaxations, the points of both curves, and the searches for lower electronic states (144 atoms): 1,085 s on 32 vCPUs (Intel Xeon).", "r²SCAN relaxation of the perfect supercell, and band edges in the primitive cell, in our DFT code (144 atoms): 10 s on 32 vCPUs (AMD EPYC)."]}